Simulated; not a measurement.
{"formula": "Y4Rh7As6", "space_group": "Im-3m", "property": "plasma frequency and Fermi velocity", "method": {"name": "r²SCAN", "program": "The DFT code and BoltzTraP2 26.3.1", "known_error": "In our tests on 28 metals, its plasma frequencies missed the measured ones by 13% in the median and were mostly too high, most of all in the magnets Fe and FeSn, at 1.7 and 2.6 times the measured."}, "notes": ["BoltzTraP2 interpolated the bands from 84 irreducible k-points. The sums over the Fermi surface are at 300 K, without spin–orbit coupling. The plasma frequency is Drude's, unscreened. All electrons are taken to have one mean free path λ, which isn't calculated. Correlations that make electrons heavier are left out."], "values": {"plasma_frequency_eV": 2.82, "rms_fermi_velocity_1e5_m_per_s": 3.6, "resistivity_times_mean_free_path_1e-16_ohm_m2": 22.9}, "structure": {"cell": {"a": 8.362}, "sites": [["Y", "8c", 0.25, 0.25, 0.25], ["Rh", "2a", 0, 0, 0], ["Rh", "12d", 0.25, 0, 0.5], ["As", "12e", 0.3203, 0, 0]], "relaxed_in": "r²SCAN", "starting_structure": "a calculated one from the Alexandria database"}, "ground_state": {"method": "r²SCAN", "program": "dft", "energy_above_hull_meV_per_atom": 8, "magnetic_order": "none"}, "notes_on_the_results": {"notes": ["On their own k-mesh, these sums have 0.40 states per eV and atom at the Fermi level."]}, "run_times": {"this_property": ["r²SCAN single point with band energies (17 atoms, 6×6×6 k-mesh, bands at 20 k-points): 26 s on 4 vCPUs (Intel Xeon).", "r²SCAN single point with band energies, 4 runs (17 atoms, 6×6×6 k-mesh): from 8 s (bands at 35 k-points) to 42 s (bands at 320 k-points) on 16 vCPUs (AMD EPYC), summing to 88 s.", "BoltzTraP2, band interpolation and Boltzmann transport, 3 runs (17 atoms): from 3 s (6 bands, 35 irreducible k-points) to 5 s (6 bands, 84 irreducible k-points) on 4 vCPUs (AMD EPYC), summing to 12 s.", "Together these used 26 vCPU-minutes."]}}